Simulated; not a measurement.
{"material": "P6₃/mmc V₂GaC(0001) on P-3m1 PtSe₂(0001)", "family": "joints between two conductors", "design": {"substrate": "PtSe2", "film": "V2GaC", "fit": 1}, "method": "One abrupt interface between two stoichiometric slabs in vacuum, at 0 K, with the film strained to the substrate. Indices are on the axes of each space group's standard setting. Each crystal was relaxed beforehand in r²SCAN+rVV10 in VASP. The learned potential PET-MAD ranked its faces and endings, and with D3 chose the arrangement, and but for magnetic metals and some other magnets set the film's thinning and inner displacements and each slab's far face, which DFT holds as they are. r²SCAN+rVV10 in our DFT code (PAW, 480 eV, dipole correction) relaxed up to 6 Å on each side of the interface, and the same atoms of each slab alone, for up to three pairs of endings. The values are those of the pair with the highest work of separation less the cost of its two cuts, which is the potential's less what the bare slabs gain in DFT.", "check_against_measurements": {"summary": "The works were compared with published values for 30 pairs. The 6 pairs of solid elements, whose values rest on estimated surface energies, were 0.27 J/m² off (root mean square), but the 24 of a metal on a carbide, nitride or boride, mostly measured as liquid drops and then raised by 28% (the median by which the solid metals' calculated surface energies exceed their liquids' measured surface tensions), were 1.3 J/m² too high on average, and their differences hardly beat predicting none (1.15 against 1.26 J/m²). The work functions of 41 faces, nearly all of elements, were 0.31 eV off, and 0.11 eV too low on average. Works between other compounds, and the distance, are unchecked. About a fifth of the library was added after this comparison: most of its magnets, ordered alloys and semimetals, every crystal of over 24 atoms, and those with Pr, Nd or a noble gas.", "properties": {"work of separation": {"bar": "missed, with an error in a change of 1.18 J/m², against a bar of 0.45 and 1.44 for predicting no change", "least_change_taken_as_resolved": "1.45 J/m²"}, "contact potential": {"bar": "missed, with an error in a change of 0.41 eV, against a bar of 0.30 and 0.82 for predicting no change", "least_change_taken_as_resolved": "0.45 eV"}}}, "warnings": ["Nothing tests how far the two crystals would react in time, or whether this interface could be grown. Other faces, endings or oxygen contents can give very different values."], "caution": "Some of these results are doubtful; see the notes after them.", "substrate": {"formula": "PtSe2", "space_group": "P-3m1", "lattice_lengths_A": [3.73, 3.73, 5.346], "face": "(0001)", "cells_in_the_ending": 1, "outer_planes_before_relaxing": "Se, Pt at 1.3 Å, Se at 2.6 Å", "on_the_relaxed_bare_face": "each element's outermost atom lies at a depth of 0.0 Å for Se and 1.3 Å for Pt", "bare_work_function_eV": 4.95}, "film": {"formula": "V2GaC", "space_group": "P6_3/mmc", "lattice_lengths_A": [2.912, 2.912, 12.758], "face": "(0001)", "cells_in_the_ending": 1, "outer_planes_before_relaxing": "V, C at 1.1 Å, V at 2.2 Å", "on_the_relaxed_bare_face": "each element's outermost atom lies at a depth of 0.0 Å for V, 1.1 Å for C and 4.4 Å for Ga", "note": "The lattice lengths are the unstrained crystal's, and the bare levels the strained film's.", "bare_work_function_eV": 4.98}, "fit": "7 cells of V₂GaC(0001) on 4 of PtSe₂(0001), with [41-50] along [11-20], in 48.2 Å² and 92 atoms; the film is strained by −3.2% and −3.2% in the plane and +2.5% along its normal", "values": {"work_of_separation_J_per_m2": 2.5, "shortest_distance_across_A": 2.37, "contact_potential_eV": 0.03}, "standard_errors": {"contact_potential_eV": 0.17}, "definitions": {"work_of_separation_J_per_m2": "The energy to part the interface into two relaxed slabs, with the film still strained.", "shortest_distance_across_A": "The shortest distance between an atom of the substrate and one of the film.", "contact_potential_eV": "The film's work function less the substrate's, on the bare faces that join.", "standard_errors": "Rough allowances for tied endings, a field in a slab, charge in r²SCAN's bands or a semimetal's gap on the k-mesh. They aren't statistical, and leave out the method's own error."}, "search": ["the learned potential PET-MAD, with D3's dispersion, relaxed 32 placings of 2 pairs of endings, and has a work of separation of 3.11 J/m² for this one", "PtSe₂ ends, before relaxing and in one cell of its face, in Se, Pt at 1.3 Å, Se at 2.6 Å", "V₂GaC ends, before relaxing and in one cell of its face, in V, C at 1.1 Å, V at 2.2 Å"], "other_endings": [], "bonding": "shortest distance across 2.37 Å (V–Se, the film's atom first); contacts within 1.17 times their covalent radii and 0.7 Å of both atoms' shortest: V–Se 24.9 per nm² at 2.37–2.79 Å, V–Pt 2.1 per nm² at 3.34 Å", "structure": {"cell_A": [[7.461, 0.0, 0.0], [-3.73, 6.461, 0.0], [0.0, 0.0, 40.32]], "symbols": "Se Pt Se Se Pt Se Se Pt Se Se Pt Se Se Pt Se Se Pt Se Se Pt Se Se Pt Se Se Pt Se Se Pt Se Se Pt Se Se Pt Se Ga V C V Ga V C V Ga V C V Ga V C V Ga V C V Ga V C V Ga V C V Ga V C V Ga V C V Ga V C V Ga V C V Ga V C V Ga V C V Ga V C V", "substrate_atoms": 36, "positions_from_the_learned_potential_A": [[1.87, 1.08, 7.09], [-3.72, 6.46, 8.39], [0.0, 2.15, 9.68], [1.87, 1.08, 12.38], [0.0, 0.0, 13.68], [0.0, 2.15, 14.98], [2.01, 1.17, 17.43], [-3.71, 6.45, 18.67], [0.31, 1.86, 20.31], [0.01, 4.31, 7.09], [-1.86, 3.23, 8.39], [-1.86, 5.38, 9.68], [0.0, 4.31, 12.38], [-1.87, 3.23, 13.68], [-1.87, 5.38, 14.98], [0.01, 4.14, 17.43], [-1.86, 3.25, 18.67], [-1.86, 5.38, 20.21], [5.6, 1.08, 7.09], [0.01, 6.46, 8.39], [3.73, 2.15, 9.68], [5.6, 1.08, 12.38], [3.73, 0.0, 13.68], [3.73, 2.15, 14.98], [5.6, 1.08, 17.57], [-0.01, 6.45, 18.67], [3.84, 2.54, 20.3], [3.74, 4.31, 7.09], [1.87, 3.23, 8.39], [1.87, 5.38, 9.68], [3.73, 4.31, 12.38], [1.87, 3.23, 13.68], [1.87, 5.38, 14.98], [3.58, 4.38, 17.42], [1.87, 3.23, 18.84], [1.47, 5.27, 20.3], [2.94, 0.16, 33.23], [1.34, 0.47, 31.09], [2.41, 1.7, 29.96], [2.94, 0.16, 28.82], [1.34, 0.47, 26.68], [2.93, 0.16, 24.54], [2.4, 1.7, 23.36], [1.32, 0.45, 22.26], [4.01, 5.7, 33.23], [2.41, 6.0, 31.09], [-0.26, 0.77, 29.96], [4.01, 5.7, 28.82], [2.41, 6.0, 26.68], [4.01, 5.69, 24.54], [-0.25, 0.8, 23.43], [2.41, 6.03, 22.33], [-1.32, 3.85, 33.23], [4.54, 4.16, 31.09], [-1.86, 5.39, 29.96], [-1.32, 3.85, 28.82], [4.54, 4.16, 26.68], [-1.32, 3.86, 24.54], [-1.86, 5.39, 23.42], [4.57, 4.15, 22.25], [1.34, 4.78, 33.23], [-0.26, 5.08, 31.09], [0.81, 6.31, 29.96], [1.34, 4.77, 28.82], [-0.26, 5.09, 26.68], [1.35, 4.75, 24.54], [0.82, 6.3, 23.43], [-0.26, 5.12, 22.26], [3.47, 2.93, 33.23], [1.88, 3.24, 31.09], [2.94, 4.46, 29.96], [3.47, 2.93, 28.82], [1.87, 3.24, 26.69], [3.44, 2.94, 24.54], [2.94, 4.46, 23.36], [1.87, 3.24, 22.18], [5.6, 1.09, 33.23], [4.01, 1.39, 31.09], [5.07, 2.62, 29.96], [5.6, 1.08, 28.82], [4.0, 1.4, 26.68], [5.6, 1.09, 24.58], [5.05, 2.62, 23.44], [4.02, 1.38, 22.33], [0.81, 2.01, 33.23], [-0.79, 2.31, 31.09], [0.28, 3.54, 29.96], [0.81, 2.0, 28.82], [-0.78, 2.32, 26.68], [0.83, 2.03, 24.54], [0.28, 3.55, 23.35], [-0.81, 2.31, 22.33]], "relaxed_positions_A": [[1.87, 1.08, 7.09], [-3.72, 6.46, 8.39], [0.0, 2.15, 9.68], [1.87, 1.08, 12.38], [0.0, 0.0, 13.68], [0.0, 2.15, 14.98], [2.0, 1.14, 17.44], [-3.7, 6.48, 18.66], [0.29, 1.9, 20.31], [0.01, 4.31, 7.09], [-1.86, 3.23, 8.39], [-1.86, 5.38, 9.68], [0.0, 4.31, 12.38], [-1.87, 3.23, 13.68], [-1.87, 5.38, 14.98], [-0.01, 4.17, 17.44], [-1.88, 3.25, 18.66], [-1.86, 5.39, 20.24], [5.6, 1.08, 7.09], [0.01, 6.46, 8.39], [3.73, 2.15, 9.68], [5.6, 1.08, 12.38], [3.73, 0.0, 13.68], [3.73, 2.15, 14.98], [5.6, 1.08, 17.55], [0.0, 6.44, 18.66], [3.83, 2.52, 20.3], [3.74, 4.31, 7.09], [1.87, 3.23, 8.39], [1.87, 5.38, 9.68], [3.73, 4.31, 12.38], [1.87, 3.23, 13.68], [1.87, 5.38, 14.98], [3.62, 4.4, 17.44], [1.87, 3.23, 18.82], [1.51, 5.28, 20.3], [2.94, 0.16, 33.22], [1.35, 0.47, 31.08], [2.41, 1.69, 29.95], [2.94, 0.16, 28.8], [1.34, 0.47, 26.68], [2.93, 0.16, 24.55], [2.4, 1.7, 23.37], [1.32, 0.45, 22.27], [4.01, 5.7, 33.22], [2.41, 6.0, 31.08], [-0.25, 0.77, 29.95], [4.01, 5.69, 28.8], [2.41, 5.99, 26.68], [4.01, 5.69, 24.55], [-0.25, 0.79, 23.45], [2.41, 6.03, 22.36], [-1.32, 3.85, 33.22], [4.54, 4.16, 31.08], [-1.85, 5.39, 29.95], [-1.32, 3.85, 28.8], [4.54, 4.15, 26.68], [-1.32, 3.86, 24.55], [-1.86, 5.39, 23.43], [4.57, 4.15, 22.27], [1.34, 4.78, 33.22], [-0.25, 5.08, 31.08], [0.81, 6.31, 29.95], [1.34, 4.77, 28.8], [-0.25, 5.08, 26.68], [1.35, 4.74, 24.54], [0.82, 6.29, 23.45], [-0.26, 5.11, 22.27], [3.48, 2.93, 33.22], [1.88, 3.23, 31.08], [2.94, 4.46, 29.95], [3.48, 2.93, 28.8], [1.87, 3.23, 26.69], [3.45, 2.93, 24.55], [2.94, 4.46, 23.37], [1.87, 3.23, 22.16], [5.61, 1.08, 33.22], [4.01, 1.39, 31.08], [5.07, 2.62, 29.95], [5.61, 1.08, 28.8], [4.0, 1.39, 26.69], [5.6, 1.08, 24.6], [5.05, 2.62, 23.45], [4.03, 1.37, 22.36], [0.81, 2.01, 33.22], [-0.79, 2.31, 31.08], [0.28, 3.54, 29.95], [0.81, 2.0, 28.8], [-0.78, 2.32, 26.69], [0.83, 2.03, 24.54], [0.28, 3.55, 23.37], [-0.82, 2.3, 22.36]], "largest_force_eV_per_A": 0.022}, "notes_on_the_results": {"warnings": ["PtSe₂ has few states at its Fermi level, which its faces, strain or doping can therefore move, and it's calculated without spin–orbit coupling. On this k-mesh its slab shows a gap of 0.34 eV, within which that level is unsure, and the standard errors allow half of it.", "The calculated cell of PtSe₂ differs in shape from its measured one by over 5%, so the fit and the strains may not be the real crystal's."]}, "run_times": ["structure search with the learned potential PET-MAD and D3 (92 atoms): 111 s on 16 vCPUs (AMD EPYC).", "r²SCAN+rVV10 relaxation of a slab in our DFT code, 3 runs (36 to 92 atoms): 40 to 608 s each on 16 vCPUs (AMD EPYC, Intel Xeon).", "r²SCAN+rVV10 single point of a slab in our DFT code (92 atoms): 367 s on 60 vCPUs (Intel Xeon).", "r²SCAN+rVV10 single point of a slab in our DFT code, 2 runs (36 to 56 atoms): 175 to 224 s each on 16 vCPUs (Intel Xeon)."]}